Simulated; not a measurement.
{"title": "Selective deposition: a molecule's loss from a full layer of hexyne [3-hexyne] on amorphous HfO₂ with 6.7 OH per nm², by heat", "notation": "A star marks what is bound to the surface. Where an atom or a bond is called the face's, it may be the layer's.", "scope": "Only a few sorts of loss were searched, and “the by-product” is whatever leaves the layer. The molecule's going back as it came isn't among them. A step that takes a proton of the face's was tried only for a molecule with one nearby. No other isomer of what leaves was searched.", "series": [{"series": "Selective deposition: a molecule's loss from a layer of hexyne [3-hexyne] on each surface, by heat", "what_changes": "the surface"}, {"series": "Selective deposition: a molecule's loss from a layer of each inhibitor on amorphous HfO₂ with 6.7 OH per nm², by heat", "what_changes": "the inhibitor"}], "method": {"slab": "The slab was cut from a glass that the learned potential PET-MAD-S 1.6 quenched from the melt, and that r²SCAN+rVV10 relaxed to zero stress. Its lower part is held, and carries three split water molecules. That potential placed the water, and annealed the slab, and r²SCAN+rVV10 then chose among several forms. It carries a layer of C₆H₁₁ from hexyne, held by C–O bonds, in place of some of the face's H (hexyne + H* → C₆H₁₁*), with 3 in the cell, or 2.5 per nm². Learned potentials proposed that packing, and it's full by our own criterion. For each sort of loss up to three molecules were tried, from the half that the potential finds better held (or the nearest pairs, for a disulfide), and the easiest is given. A weaker one may go sooner, and the last ones later. For this record DFT relaxed all but the 49 held atoms of the slab's 153 (Hf₂₈C₁₈H₄₄O₆₃), in a periodic cell of 11.05 by 10.82 Å at 92° (1.19 nm²) that is 32.5 Å high.", "dft": "Plane-wave PAW DFT, with a cutoff of 540 eV (around which the plane waves fade out), the Γ point alone, Gaussian smearing of 0.01 eV and a dipole correction. Each gas is one molecule in a box, at the same cutoff. Structures were converged on r²SCAN+rVV10's own forces, to 0.03 eV/Å unless a doubt says otherwise, by our optimiser, in which a learned potential only chooses the next point. Each energy is then a single point with a search for lower electronic states, magnetic ones included. The values in HSE06-D3(BJ), optB88-vdW, rev-vdW-DF2 and ωB97M-V are such single points on r²SCAN+rVV10's structures, and not those methods' own minima or saddles.", "search_for_reactions": "The sorts of reaction were chosen by rule, from the molecule's groups and the face's sites. Each was searched with the potential PET-MAD (PET-MAD-S 1.6, learned from r²SCAN without spin), with D3(BJ) added, from many conformers at a few sites of each kind, by climbing from half-made bonds and by driving them. DFT followed the likeliest paths of the likeliest sorts, going by their tops and by how firmly their products are held. A product is its own path's, and a lower one may lie at another site. A saddle has a negative curvature in DFT, and was followed down on both sides. No barrier was searched for between the layer and a path's own start. A lower path, or another reaction altogether, may exist.", "warnings": "The optimiser's points go through the program's interface for dynamics, which can warn of a trajectory's energy whenever the search jumps to an unrelated structure. A real change of electronic state at a given structure shows against its single point, and is then listed as a doubt.", "states": "All of these are r²SCAN+rVV10's, unless a key names another method. An atom's number is its place in the cell, and a bonded neighbour is any atom within about 1.3 times the sum of the covalent radii, which at a saddle can be a mere contact. Energies count from the surface before the step, with any arriving gas far away. An imaginary wavenumber is from DFT's curvature along a direction that the optimiser's model gave, so its size is a lower limit. A slab's gap and edges are those of the whole thin slab at its k-points, surface states and underside included, so they aren't the material's own. Where a molecule has no bound empty level, its LUMO is a state of its box. The dipole is the whole cell's, and is positive where its positive end is on top. Lists of vibrations hold the other atoms still, and so can give a smaller imaginary one. Positions are those of the molecule and the atoms that hold it, with the vacuum along +z."}, "known_errors": ["This method's transition states missed our check against measurements: r²SCAN+rVV10 put 18 of 19, mostly of small molecules on silicon and metals, lower against the gas than experiments do, and was off by 0.38 eV on average (76% of their mean size, or 3.7 decades in a rate at 250 °C), and rev-vdW-DF2 by 0.30 eV (59%). A second check judged r²SCAN+rVV10's mean errors by pass marks that we fixed beforehand. Its measurements are mostly of small molecules, and its desorptions mostly of weakly bound ones, near 200 K. The 55 free-energy barriers to desorption from metals were 22% off, mostly too high, which passes, but is no better than guessing one value for all (rev-vdW-DF2 was 30% off, mostly too low, and misses). Without Au and Ag r²SCAN+rVV10's error is 32%, which would miss. The 31 on bare oxides and graphite were 18% off, which passes (rev-vdW-DF2 was 29% off, and misses). The 20 prefactors of desorption were 1.5 decades off, mostly too high, which only just passes, but is no better than guessing one value for all. The 16 free-energy barriers to a first reaction on metals were 26% off, mostly too low, which misses (rev-vdW-DF2 was 26% off, mostly too low, and misses). The 14 free-energy barriers to a layer's decomposition on metals were 51% off, mostly too high, which misses, and is no better than guessing one value for all (rev-vdW-DF2 was 50% off, and misses). The worst was four times too high, in a perfect layer that left its fragments no free site, and 3 more layers gave no value. The 10 chances that a precursor reacts at a collision were 4.2 decades off, too high in 8, which misses, and is no better than guessing one value for all (rev-vdW-DF2 was 4.0 decades off, too high in 8, and misses). About half of those references are our estimates from the dose that saturates a face, whereas the calculation is for its best site. The 12 chances that H₂ or CH₄ reacts at a collision with a metal were 1.6 decades off, too high in 12, which passes (rev-vdW-DF2 was 1.0 decades off, too high in 10, and passes). The 43 full layers' densities were 27% off, which misses. On metals the outcome was right for 42 of 43 molecules that react on heating, and 18 of 27 that leave whole, which misses. Another 5 of its slowest cases hadn't ended. No rate was checked for a precursor of Mo, Ru or Hf, on a native oxide, or for any precursor on a layer.", "Outside the rates, energies are electronic ones, extrapolated to no smearing, with no zero-point, thermal or entropy terms and no spin–orbit coupling. They hold for this slab and coverage, and the slab's size wasn't varied for this case.", "The layer is one small, perfect patch, and its neighbours' rearranging adds noise to every energy. A molecule beside a gap, a step or an earlier loss may go much sooner. One that has made further bonds to the face or to its neighbours, which this layer leaves out, may go much later.", "These are calculated steps on ideal slabs, and no forecast of whether or where a film grows, even where the methods agree. A rule that we built on such steps called 22 of 50 published cases of selective deposition rightly (44%), where always saying “no selectivity” gets 25."], "doubts": ["This is one patch of 1.2 nm² of one glass, whose sites differ from each other and from other patches'.", "The C₆H₁₂O that leaves is the enol. The ketone wasn't searched, and may leave sooner."], "reactions": [{"sort": "leaving with a proton of the face's", "equation": "C₆H₁₁O* + H* → C₆H₁₂O", "reacting_bonds": {"where_the_path's_search_began": "with the proton of an OH bonded to two Hf, for the second molecule that was tried", "bonds_to_form": ["H100–O99"], "bonds_to_break": ["O70–H100"], "bonds_free_to_break_or_stay": ["O99–Hf71"]}, "outcome": "One saddle was found on the path.", "values": [{"quantity": "energy of the highest saddle, from the surface before it", "eV": {"HSE06-D3(BJ)": 0.67, "rev-vdW-DF2": 0.58, "ωB97M-V": 0.64}}, {"quantity": "reaction energy with all the products on the surface, from the surface before it", "eV": {"HSE06-D3(BJ)": 0.48, "optB88-vdW": 0.39, "rev-vdW-DF2": 0.39, "ωB97M-V": 0.35}}, {"quantity": "reaction energy with the by-product in the gas, from the surface before it", "eV": {"r²SCAN+rVV10": 1.71, "HSE06-D3(BJ)": 1.82, "optB88-vdW": 1.75, "rev-vdW-DF2": 1.46, "ωB97M-V": 1.7}, "agreement": "The slab's 5 methods with dispersion agree on the sign, and span 0.36 eV, or 21% of r²SCAN+rVV10's value."}, {"quantity": "desorption energy of the by-product, which includes the surface's relaxation afterwards, with no barrier searched for", "eV": {"r²SCAN+rVV10": 1.3, "HSE06-D3(BJ)": 1.34, "optB88-vdW": 1.36, "rev-vdW-DF2": 1.07, "ωB97M-V": 1.35}, "agreement": "The slab's 5 methods with dispersion agree on the sign, and span 0.29 eV, or 22% of r²SCAN+rVV10's value."}], "states": [{"state": "the path's start", "is": "a minimum", "energy_eV": 0.34, "lengths_Å": {"H100–O99": 1.85, "O70–H100": 0.98, "O99–Hf71": 2.05}}, {"state": "the saddle", "is": "a saddle", "lengths_Å": {"H100–O99": 1.2, "O70–H100": 1.23, "O99–Hf71": 2.24}, "angles_deg": {"O70–H100–O99": 141, "Hf71–O99–H100": 74}, "imaginary_wavenumber_per_cm": 903, "bonded_neighbours_Å": {"O70": "H100 1.23, Hf55 2.01, Hf71 2.06", "Hf71": "O56 2.00, O70 2.06, O80 2.06, O61 2.09, O67 2.20, O99 2.24, H100 2.22", "O99": "H100 1.20, C123 1.36, Hf71 2.24", "H100": "O99 1.20, O70 1.23, Hf71 2.22"}, "bader_charges_e": {"O70": -1.32, "Hf71": 2.71, "O99": -1.28, "H100": 0.62}, "gap_eV": {"r²SCAN+rVV10": 3.6, "HSE06-D3(BJ)": 4.51}, "dipole_e_Å": 0.57}, {"state": "the path's end", "is": "a minimum", "lengths_Å": {"H100–O99": 0.98, "O70–H100": 1.84, "O99–Hf71": 2.41}, "bonded_neighbours_Å": {"O70": "Hf55 1.96, Hf71 1.97", "Hf71": "O70 1.97, O56 1.99, O61 2.09, O80 2.09, O67 2.21, O99 2.41", "O99": "H100 0.98, C123 1.39, Hf71 2.41", "H100": "O99 0.98"}, "bader_charges_e": {"O70": -1.3, "Hf71": 2.69, "O99": -1.23, "H100": 0.63}, "gap_eV": {"r²SCAN+rVV10": 3.72, "HSE06-D3(BJ)": 4.58}, "dipole_e_Å": 0.7}, {"state": "the surface after the step", "is": "a minimum", "bonded_neighbours_Å": {"O70": "Hf71 1.94, Hf55 1.98", "Hf71": "O70 1.94, O56 1.97, O61 2.08, O80 2.09, O67 2.18"}, "bader_charges_e": {"O70": -1.3, "Hf71": 2.66}, "gap_eV": {"r²SCAN+rVV10": 3.51, "HSE06-D3(BJ)": 4.37}, "band_edges_from_the_vacuum_eV": {"r²SCAN+rVV10": {"highest_filled": -4.98, "lowest_empty": -1.47}, "HSE06-D3(BJ)": {"highest_filled": -5.49, "lowest_empty": -1.12}}, "dipole_e_Å": 0.48}, {"state": "the leaving gas", "is": "a molecule of C₆H₁₂O", "lengths_Å": {"H100–O99": 0.96}, "bonded_neighbours_Å": {"O99": "H100 0.96, C123 1.37", "H100": "O99 0.96"}, "bader_charges_e": {"O99": -1.15, "H100": 0.57}, "homo_lumo_gap_eV": {"r²SCAN+rVV10": 5.04, "HSE06-D3(BJ)": 5.33}}], "vibrations_at_its_top": {"method": "r²SCAN+rVV10, harmonic, with imaginary wavenumbers written as negative", "moving_atoms": "C6H12HfO2", "zero_point_energy_less_the_reactants_eV": -0.1, "wavenumbers_per_cm": [3127, 3104, 3099, 3094, 3083, 3079, 3046, 3024, 3012, 3010, 2978, 1818, 1684, 1497, 1487, 1486, 1484, 1469, 1455, 1401, 1392, 1380, 1340, 1316, 1300, 1284, 1235, 1161, 1140, 1091, 1084, 1078, 1043, 1007, 935, 856, 830, 818, 771, 714, 635, 575, 541, 435, 402, 326, 270, 247, 230, 215, 210, 201, 180, 172, 152, 127, 102, 88, 74, 66, 56, 51, -906]}, "positions_Å": {"the saddle": "Hf55 4.24 4.71 16.73; O56 6.76 6.87 13.44; O61 8.29 4.71 14.82; O67 7.88 8.71 14.89; O70 5.90 5.74 16.31; Hf71 7.48 6.58 15.29; O80 9.50 6.82 15.60; O99 7.23 7.25 17.41; H100 6.34 6.49 17.19; H120 5.21 7.70 18.82; C121 9.56 8.36 18.89; C122 8.35 9.12 18.37; C123 7.12 8.28 18.29; C124 5.99 8.43 19.00; C125 5.72 9.41 20.11; C126 4.42 10.18 19.92; H127 9.43 8.08 19.94; H128 10.47 8.96 18.80; H129 9.71 7.44 18.31; H130 8.59 9.47 17.36; H131 8.16 10.01 18.97; H132 5.66 8.85 21.05; H133 6.56 10.10 20.23; H134 4.50 10.89 19.09; H135 4.16 10.74 20.81; H136 3.59 9.51 19.69", "the surface after the step": "Hf55 4.39 5.06 16.85; O56 6.75 6.87 13.41; O61 8.31 4.70 14.80; O67 7.83 8.68 14.94; O70 6.03 6.08 16.43; Hf71 7.46 6.55 15.22; O80 9.48 6.81 15.65"}}], "rates": {"about": "Rates are by transition-state theory, from each named method's energies on r²SCAN+rVV10's structures, with a value for each temperature. The spread is the range of the methods' logarithms. rev-vdW-DF2 and optB88-vdW are close kin, so their agreement shows little. Gases are ideal, with their translation, rigid rotation, symmetry number and spin. Calculated vibrations are r²SCAN+rVV10's harmonic ones, of the whole molecule and of the surface's light atoms that it engages. A small imaginary one counts as real, and any under 50 cm⁻¹ is raised to that. Every site is taken to cover 0.2 nm², to match the calculated one, to ignore its neighbours and to trap each molecule that strikes it while it's empty. Desorption follows from that by detailed balance. “At once” marks a constant over kT/h, about 10¹³ s⁻¹, where this theory fails and no spread is given. A reaction's rate is how fast an unreacted site is converted for good, if that were its only reaction. A layer's group that leaves as a molecule counts as lost only once it's in the gas. Tunnelling, other conformers and a weakly bound molecule's free gliding are left out, so the spread isn't the whole error. These are single steps on an ideal face, and not rates of growth.", "celsius": [150, 250, 350, 450], "reactions": [{"equation": "C₆H₁₁O* + H* → C₆H₁₂O", "vibrations": "calculated", "over_its_transition_state": {"log10_prefactor_per_second_at_250_C": 13.6, "arrhenius_activation_energy_eV_at_250_C": {"r²SCAN+rVV10": 0.55, "rev-vdW-DF2": 0.52, "optB88-vdW": 0.55, "ωB97M-V": 0.58}, "log10_rate_constant_per_second": {"rev-vdW-DF2": [8.5, 9.3, 9.9], "HSE06-D3(BJ)": [6.3, 7.7, 8.6, 9.3], "ωB97M-V": [6.6, 7.9, 8.8, 9.5]}}, "log10_reverse_rate_constant_per_second": {"rev-vdW-DF2": [11.8], "optB88-vdW": [11.3, 11.6, 11.8], "ωB97M-V": [10.5, 10.9, 11.2, 11.4]}, "desorption_of_its_by_product": {"log10_prefactor_per_second_at_250_C": 18.1, "arrhenius_activation_energy_eV_at_250_C": {"r²SCAN+rVV10": 1.19, "rev-vdW-DF2": 0.96, "optB88-vdW": 1.26, "HSE06-D3(BJ)": 1.24, "ωB97M-V": 1.25}, "log10_rate_constant_per_second": {"r²SCAN+rVV10": [3.9, 6.6, 8.4], "rev-vdW-DF2": [6.6, 8.8, 10.3, 11.3], "optB88-vdW": [5.9, 7.9, 9.2], "HSE06-D3(BJ)": [3.3, 6.1, 8.0, 9.4], "ωB97M-V": [3.2, 6.0, 8.0, 9.3]}}, "log10_rate_per_site_per_second": {"rev-vdW-DF2": [2.2, 5.4, 7.6, 9.0], "optB88-vdW": [-1.3, 2.6, 5.2, 7.1], "HSE06-D3(BJ)": [-2.2, 1.9, 4.6, 6.6], "ωB97M-V": [-0.7, 3.1, 5.6, 7.4]}}]}, "run_times": ["r²SCAN+rVV10 relaxation, with the learned potential PET-MAD choosing the steps, 2 runs (134 to 153 atoms): 112 to 130 s each on 16 vCPUs (AMD EPYC, Intel Xeon).", "r²SCAN+rVV10 single point, with a search for lower electronic states, 6 runs (134 to 153 atoms): 243 to 351 s each on 16 vCPUs (AMD EPYC).", "search for the step's paths with the learned potential PET-MAD and D3(BJ) (153 atoms): 4,136 s on 32 vCPUs (AMD EPYC).", "r²SCAN+rVV10 search for saddles and their ends in the DFT code, with the learned potential PET-MAD choosing the steps (153 atoms): 858 s on 16 vCPUs (AMD EPYC).", "r²SCAN+rVV10 relaxation of a molecule in the DFT code, with the learned potential PET-MAD choosing the steps (19 atoms): 47 s on 8 vCPUs (Intel Xeon).", "r²SCAN+rVV10 single point of a molecule in the DFT code, with a search for lower electronic states (19 atoms): 79 s on 8 vCPUs (Intel Xeon).", "rev-vdW-DF2 single point of a molecule in the DFT code, with a search for lower electronic states (19 atoms): 46 s on 8 vCPUs (Intel Xeon).", "optB88-vdW single point of a molecule in the DFT code, with a search for lower electronic states (19 atoms): 39 s on 8 vCPUs (Intel Xeon).", "HSE06-D3(BJ) single point of a molecule in the DFT code, with a search for lower electronic states (19 atoms): 70 s on 8 vCPUs (Intel Xeon).", "ωB97M-V single point of a molecule in the DFT code, with a search for lower electronic states (19 atoms): 263 s on 8 vCPUs (Intel Xeon).", "rev-vdW-DF2 single point, with a search for lower electronic states (153 atoms): 96 s on 16 vCPUs (AMD EPYC).", "optB88-vdW single point, with a search for lower electronic states (153 atoms): 100 s on 16 vCPUs (AMD EPYC).", "HSE06-D3(BJ) single point, with a search for lower electronic states (153 atoms): 23 s on one H200.", "ωB97M-V single point, with a search for lower electronic states (153 atoms): 41 s on one H200.", "rev-vdW-DF2 single points on 3 structures in the DFT code, with a search for lower electronic states (153 atoms): 286 s on 16 vCPUs (AMD EPYC).", "optB88-vdW single points on 3 structures in the DFT code, with a search for lower electronic states (153 atoms): 363 s on 16 vCPUs (Intel Xeon).", "HSE06-D3(BJ) single points on 3 structures in the DFT code, with a search for lower electronic states (153 atoms): 66 s on one H200.", "ωB97M-V single points on 3 structures in the DFT code, with a search for lower electronic states (153 atoms): 141 s on one H200.", "r²SCAN+rVV10 force constants by finite differences in the DFT code, 9 runs (134 to 153 atoms): 151 to 2,073 s each on 16 vCPUs (AMD EPYC, Intel Xeon).", "r²SCAN+rVV10 force constants by finite differences in the DFT code (19 atoms): 1,226 s on 8 vCPUs (Intel Xeon)."]}